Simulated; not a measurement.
{"formula": "Pb2TiVO6", "space_group": "I4mm", "property": "orbital make-up of the electronic states", "method": {"name": "r²SCAN+U (U = 1.4 eV on Ti and 1 eV on V), with Löwdin's projections of the states", "program": "our DFT code", "known_error": "In our tests on eleven compounds of Cr to Ni, VASP's U, which acts on other orbitals than our DFT code's, gave the d states 1 to 9 points more of the valence edge, in one made the lowest empty state another band's, and moved the d states' centre up by up to 0.4 eV and the anion's p down by up to 0.6 in the five where those were compared, while another choice of orbitals often changes a share by 10 to 60% of itself."}, "notes": ["Our DFT code projects the states on free atoms' orbitals, made orthogonal by Löwdin's method, and our own script averages over energy, so counts and shares are approximate.", "A shell's centre is the mean energy of the middle 80% of its filled states, over all its element's atoms, and its marks are the means around their 10% and 90% points. Its count includes its share of the bonds, so a formally empty shell has one too.", "What a shell has below the lowest energy that is counted, as in the 2s bands of N, O and F, is left out, so its count can be short.", "Energies are from the valence-band top, and states are counted down to −12 eV, or −17 for Pb 6s. A shell may have gaps between its marks, so its centre is a mean and needn't be a level. Weight in a distant band can pull a mark far out, and the centre too.", "The U lowers the filled states of the shell that it acts on and raises the empty ones, so these figures depend on its size.", "The shares of the highest filled and the lowest empty state are means over any states that are degenerate with them. Those within 0.3 eV can differ, since a flatter band nearby can outweigh that state.", "The rest of the states lies in shells that aren't named, such as most elements' outer s, or in no orbital, as between the atoms. Most metals' empty p shells aren't projected on, so their neighbours' counts and shares take in part of that weight.", "These states are calculated without spin–orbit coupling, which would split Pb 6p.", "The remaining notes are on the crystal's structure and ground state.", "r²SCAN+U can choose the wrong magnetic order, or give one to a crystal that really has none.", "A U can give moments to a compound with one d electron that really has none, as it does the metal SrVO₃, and VO₂, whose ions really pair."], "caution": "The crystal's structure or ground state is in some doubt; see the notes after the results.", "structure": {"cell": {"a": 5.393, "c": 9.279}, "sites": [["Pb", "4b", 0, 0.5, 0], ["Ti", "2a", 0, 0, 0.2208], ["V", "2a", 0, 0, 0.7206], ["O", "2a", 0, 0, 0.4069], ["O", "2a", 0, 0, 0.8993], ["O", "8c", 0.2489, 0.2489, 0.6627]], "relaxed_in": "r²SCAN+U (U = 1.4 eV on Ti and 1 eV on V)", "starting_structure": "a calculated one from the Alexandria database"}, "values": {"filled_shells": {"Pb 6s": {"electrons_per_atom": 1.8, "centre_eV": -6.13, "lower_mark_eV": -8.1, "upper_mark_eV": -1.5}, "Pb 6p": {"electrons_per_atom": 0.9, "centre_eV": -4.1, "lower_mark_eV": -5.6, "upper_mark_eV": -1.5}, "Ti 3d": {"electrons_per_atom": 2.0, "centre_eV": -4.1, "lower_mark_eV": -5.8, "upper_mark_eV": -2.3}, "V 3d": {"electrons_per_atom": 3.0, "centre_eV": -3.53, "lower_mark_eV": -5.6, "upper_mark_eV": -0.1}, "O 2p": {"electrons_per_atom": 4.9, "centre_eV": -3.66, "lower_mark_eV": -5.7, "upper_mark_eV": -1.8}}, "shares_within_0.3_eV_of_the_valence_band_top_percent": {"V 3d": 65, "O 2p": 24, "Pb 6p": 6, "Ti 3d": 3, "Pb 6s": 2, "the rest": 1}, "shares_within_0.3_eV_of_the_conduction_band_bottom_percent": {"V 3d": 67, "O 2p": 18, "Ti 3d": 8, "Pb 6p": 5, "the rest": 3}, "shares_of_the_highest_filled_state_percent": {"V 3d": 65, "O 2p": 26, "Pb 6p": 4, "Ti 3d": 2, "Pb 6s": 1, "the rest": 1}, "shares_of_the_lowest_empty_state_percent": {"V 3d": 69, "O 2p": 16, "Ti 3d": 8, "Pb 6p": 4, "the rest": 3}}, "ground_state": {"method": "r²SCAN+U", "program": "our DFT code", "energy_above_hull_meV_per_atom": 8, "magnetic_order": "antiferromagnetic"}, "notes_on_the_results": {"notes": ["The remaining notes are on the crystal's structure and ground state.", "The electrons with a U may settle in several states, and this is the lowest that a search found in this cell."]}, "run_times": {"this_property": ["Our DFT code, r²SCAN+U single point with density of states (20 atoms, 100 k-points, 800-point k-mesh for the density of states, spin-polarised): 2.6 min on 16 vCPUs (Intel Xeon)."]}}